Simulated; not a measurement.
{"step": "TiBr4* + Si* → TiBr3* + SiBr*", "face": "TiSi(210)", "about": "Part of a network of reactions for the thermal atomic layer deposition of TiSi on itself. The slab was cut from the crystal at rev-vdW-DF2's lattice (a = 6.520, b = 3.632, c = 4.994 Å), and is 8.2 Å thick, with its lowest 56% of atoms held and Si outermost. In rev-vdW-DF2 it had the lowest surface energy of 38 endings of 9 low-index faces that aren't polar, each in its smallest cell, at chemical potentials midway between those of the film's equilibria with its two neighbouring solids. In rev-vdW-DF2's tests of this slab with Cl, CO and an adatom, a finer k-mesh than the energies' moved an energy of adsorption by up to 0.005 eV (0.3%), a wider cell (where the site was the same) by 0.006 eV (0.4%), and more held layers by 0.03 eV (1.6%), where the percentages are of those energies' mean size.", "method": "Plane-wave PAW DFT in our DFT code. rev-vdW-DF2 made the structures and vibrations, from starts that learned potentials proposed, and r²SCAN+rVV10, optB88-vdW and RPBE are single points on those structures. optB88-vdW is close kin to rev-vdW-DF2, so their agreement shows little, and RPBE has no dispersion, so it binds large fragments too weakly. A star marks what is adsorbed. Each fragment is alone in its cell on a clean face, where a film that grows is crowded and rough. Energies are electronic, with no zero-point energy unless they say so. The slab is Ti32Si32, with its lowest 36 atoms held, in a cell of 0.97 nm² by 25 Å, with a dipole correction. Its k-mesh is 2×2 shifted for structures and 3×3 shifted for energies, which are extrapolated from a Gaussian smearing of 0.2 eV. Each energy had a search for lower electronic states. rev-vdW-DF2's also tested for a magnet, and the other methods have spin only where it found one. Wavenumbers are with the slab held still, so by the reduced mass the stretch of a bond to one of its atoms is too low, by up to about half where that atom is much the lighter. Reactants and products are each at their lowest found, and apart, from runs that aren't among those timed here. For a metal complex that any cycle doses, a whole silane, H2, O2, O3 and N2O, that is only among the forms in which it lands from the gas. Atoms count as bonded within 1.22 times the sum of their covalent radii plus 0.1 Å, and hollows of different stacking aren't told apart.", "search": "The learned potential PET-MAD began 18 scans and 40 guesses with the bonds half made, and refined the lowest, which it also tried at 24 other places. Another learned potential climbed from 32 copies of the lowest tops. DFT tried 2 of the lowest paths, and a lower one may exist. Moves between sites and conformers are taken to be faster than the step. One calculator jumped between all these structures, which is the likely cause of any warning on its trajectory's energy.", "known_errors": ["Against 15 barriers of small molecules on Ru, Rh, Ir and NiAl, derived from measurements (three are those of functionals that match molecular beams, one of them RPBE), the mean absolute error was 0.41 eV (46% of the mean size) in rev-vdW-DF2, 0.50 (55%) in r²SCAN+rVV10, 0.35 (39%) in optB88-vdW and 0.16 (18%) in RPBE. On average rev-vdW-DF2 put the 7 from the gas 0.56 eV (77%) too low, the 5 splittings on the surface 0.29 eV (31%) too low and the 3 recombinations 0.28 eV (22%) too high. In rev-vdW-DF2, 29 differences between them of over 0.2 eV (0.87 on average) were 58% off, and 86% had the right sign. So rev-vdW-DF2 missed our pass mark (0.2 eV and 25%, with differences under 50% off and 85% right in sign). RPBE met it. Trends between faces are barely tested. No measured case had a halogen, a precursor or a large ligand, or was on Mo or a silicide.", "In all 26 whole reactions that were checked against tabulated enthalpies (of metal halides, carbonyls and RuO₄), all four methods put the way from the gaseous precursor to the film too far uphill, by a mean 1.6 to 1.9 eV a molecule (47% to 57% of the mean size). Their spread doesn't show this error, and how it's shared among the steps is unknown.", "A random 162 steps were searched again on PET-MAD alone, about three times as hard and from another seed. In rev-vdW-DF2 its top was over 0.1 eV lower (about 14% of a typical barrier) in 24, and that much higher in 11. Only 10 of the lower ones were converged saddles that lead to the products, and those were at most 0.5 eV lower.", "As a test of the program alone, VASP made r²SCAN+rVV10 single points on the same structures for 1099 steps of smaller fragments without spin. Its barriers differed from our DFT code's by a mean 0.004 eV (0.6% of their mean size), and by at most 0.03."], "outcome": "The top is a saddle that was converged on DFT's forces, with a negative curvature along its mode. DFT relaxations from its two sides gave the structures before and after it. Those could stop at 0.05 eV/Å, so either may be a shelf and no true minimum.", "top_above_the_reactants_eV": {"rev-vdW-DF2": 0.58, "r²SCAN+rVV10": 0.52, "optB88-vdW": 0.55, "RPBE": 0.41, "range": "0.17 eV, 33% of their mean size (0.06 eV without RPBE)"}, "reaction_energy_eV": {"rev-vdW-DF2": 0.0, "r²SCAN+rVV10": 0.0, "optB88-vdW": -0.05, "RPBE": -0.23, "range": "0.23 eV, of values near zero (0.05 eV without RPBE)", "signs": "too near zero to tell"}, "rates": {"about": "By transition-state theory, at kT/h over the highest in free energy of the top and the two sides, with no tunnelling, diffusion or count of equivalent paths. Where two fragments meet, a constant is per site, and is to be multiplied by both coverages. The adsorbate's atoms vibrate harmonically on a rigid slab, with imaginary modes and those under 50 cm⁻¹ raised to that, which understates the entropy of what is loosely bound.", "°C": [200, 300, 400], "forward": {"rev-vdW-DF2_zero_point_change_to_the_top_eV": 0.0, "rev-vdW-DF2_prefactor_over_the_top_at_300_°C_per_s": "1.6e+12", "log10_rate_constant_per_s": {"rev-vdW-DF2": [6.0, 7.1, 7.8], "r²SCAN+rVV10": [6.6, 7.6, 8.3], "optB88-vdW": [6.3, 7.3, 8.0], "RPBE": [7.8, 8.5, 9.1], "range": [1.8, 1.4, 1.3], "range_without_RPBE": [0.6, 0.5, 0.5]}}, "backward": {"rev-vdW-DF2_zero_point_change_to_the_top_eV": 0.0, "rev-vdW-DF2_prefactor_over_the_top_at_300_°C_per_s": "8.1e+11", "log10_rate_constant_per_s": {"rev-vdW-DF2": [5.7, 6.8, 7.6], "r²SCAN+rVV10": [6.3, 7.3, 8.0], "optB88-vdW": [5.4, 6.6, 7.4], "RPBE": [5.0, 6.2, 7.1], "range": [1.3, 1.1, 0.9], "range_without_RPBE": [0.9, 0.7, 0.6]}}}, "in_rev-vdW-DF2": {"apart": {"TiBr4*": "Ti to 2 Si and 3 Ti; Br to 1 Ti (×4)", "Si*": "Si to 2 Si and 3 Ti", "TiBr3*": "Ti to 2 Si and 3 Ti; Br to 1 Ti (×3)", "SiBr*": "Si to 1 Si and 2 Ti; Br to 1 Ti"}, "along_the_path": {"before": {"eV_against_the_top_on_the_structures_mesh": -0.41, "parting_Ti1–Br4_Å": 2.43, "forming_Br4–Si6_Å": 3.97, "bonded": "Ti to 2 Si and 2 Ti; Br to 1 Ti (×3); Si to 2 Si and 3 Ti"}, "top": {"eV_against_the_top_on_the_structures_mesh": 0.0, "parting_Ti1–Br4_Å": 3.29, "forming_Br4–Si6_Å": 2.36, "bonded": "Ti to 2 Si and 3 Ti; Br to 1 Ti (×3); Si to 2 Si and 2 Ti"}, "after": {"eV_against_the_top_on_the_structures_mesh": -0.65, "parting_Ti1–Br4_Å": 5.47, "forming_Br4–Si6_Å": 2.48, "bonded": "Ti to 2 Si and 3 Ti; Br to 1 Ti (×4); Si to 1 Si and 3 Ti"}}, "at_the_top": {"bonds_to_the_slab_Å": {"Ti1–Si(s)": [2.52, 2.58], "Ti1–Ti(s)": [3.15, 3.28, 3.41], "Br2–Ti(s)": [2.62], "Br3–Ti(s)": [2.62], "Br5–Ti(s)": [2.74], "Si6–Si(s)": [2.46, 2.77], "Si6–Ti(s)": [2.5, 2.54]}, "own_bonds_Å": {"Ti1–Br2": 2.52, "Ti1–Br3": 2.51, "Ti1–Br5": 2.52, "Br4–Si6": 2.36}, "bader_charge_e": -0.79, "bader_charges_e": {"Ti1": 1.43, "Br2": -0.58, "Br3": -0.58, "Br4": -0.59, "Br5": -0.57, "Si6": 0.1}, "work_function_eV": {"clean": 4.59, "with_it": 4.89}, "d_band_centre_of_the_bonded_atoms_when_clean_eV": 1.04, "largest_move_of_a_slab_atom_Å": 0.23, "wavenumbers_cm-1": "57i 41 47 53 75 84 94 102 106 121 124 150 182 206 219 262 270 366", "structure_Å": "Ti1 0.00 0.00 1.66; Br2 0.18 2.41 2.36; Br3 2.20 -0.98 2.36; Br4 -0.67 -2.71 3.40; Br5 -2.50 0.06 1.97; Si6 -1.03 -3.57 1.23; Si(s) 0.56 0.47 -0.82; Ti(s) -2.03 0.42 -0.71; Ti(s) 0.01 2.85 -0.21; Ti(s) 2.25 -1.50 -0.21; Si(s) -0.38 -1.67 -0.19; Si(s) -2.03 -5.22 -0.76; Ti(s) 0.29 -4.10 -0.83; Ti(s) -2.73 -2.65 -0.41"}}, "run_times": ["a search for a fragment's poses with the learned potential PET-MAD (69 atoms): 682 s on 16 vCPUs (AMD EPYC).", "a search for a step's saddles with the learned potential PET-MAD (70 atoms): 787 s on 16 vCPUs (AMD EPYC).", "rev-vdW-DF2 search for a saddle and its ends in our DFT code, with the learned potential PET-MAD choosing the steps (70 atoms): 598 s on 16 vCPUs (AMD EPYC).", "rev-vdW-DF2 relaxation of a slab in our DFT code (64 atoms): 52 s on 16 vCPUs (Intel Xeon).", "rev-vdW-DF2 single point on a slab in our DFT code, with a search for lower electronic states, 3 runs (64 to 70 atoms): 60 to 227 s each on 16 vCPUs (AMD EPYC, Intel Xeon).", "r²SCAN+rVV10 single point on a slab in our DFT code, with a search for lower electronic states, 2 runs (64 to 70 atoms): 181 to 346 s each on 16 vCPUs (Intel Xeon).", "optB88-vdW single point on a slab in our DFT code, with a search for lower electronic states, 2 runs (64 to 70 atoms): 34 to 72 s each on 16 vCPUs (AMD EPYC, Intel Xeon).", "RPBE single point on a slab in our DFT code, with a search for lower electronic states, 2 runs (64 to 70 atoms): 32 to 36 s each on 16 vCPUs (Intel Xeon).", "searches for saddles and their ends with a learned potential, and not DFT (70 atoms): 19 s on one shared H100.", "rev-vdW-DF2 force constants of an adsorbate by finite differences in our DFT code (70 atoms): 322 s on 16 vCPUs (AMD EPYC)."]}